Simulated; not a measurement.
{"formula": "TaSbO4", "space_group": "Pnna", "property": "effective masses", "method": {"name": "r²SCAN without spin–orbit coupling or phonons, as the bare bands' conductivity masses, averaged over each edge's carriers at 300 K", "program": "The DFT code and BoltzTraP2 26.3.1", "known_error": "In our tests against HSE06 with spin–orbit coupling, r²SCAN's mean masses were 8% off for the electrons of 12 semiconductors and 13% off for the holes of nine, which were mostly too light."}, "notes": ["A carrier's mass is the harmonic mean over directions.", "The distance to the next band is the least at one k-point, among the states within 0.1 eV of the edge.", "Spin–orbit coupling on its heavy atoms can change the masses markedly.", "Coordinates of k are in the reciprocal axes of the conventional cell.", "The remaining notes are on the crystal's structure and ground state.", "In a wide-gap oxide of Ti, V, Nb, Ta, Mo or W, the gap in r²SCAN is typically 0 to 15% below the measured edge of absorption, by our tests."], "values": {"electron_mass_mₑ": 1.5, "electron_masses_by_direction_mₑ": {"along a": 1.3, "along c": 1.5, "along b": 1.9}, "electron_density_of_states_mass_mₑ": 3.2, "effective_density_of_conduction_states_at_300_K_per_cm3": 1.4e+20, "conduction_bottom_at": "Γ", "distance_to_the_next_conduction_band_eV": 0.0, "hole_mass_mₑ": 3.0, "hole_masses_by_direction_mₑ": {"along c": 2.8, "along b": 3.0, "along a": 3.2}, "hole_density_of_states_mass_mₑ": 5.2, "effective_density_of_valence_states_at_300_K_per_cm3": 3e+20, "valence_top_at": "near k = (0, 0, 0.21)", "distance_to_the_next_valence_band_eV": 0.0}, "structure": {"cell": {"a": 5.56, "b": 11.886, "c": 4.97}, "sites": [["Ta", "4d", 0.1236, 0.25, 0.25], ["Sb", "4c", 0.25, 0, 0.6958], ["O", "8e", 0.0808, 0.0948, 0.4165], ["O", "8e", 0.1513, 0.6991, 0.5076]], "relaxed_in": "r²SCAN", "starting_structure": "a calculated one from the Materials Project"}, "ground_state": {"method": "r²SCAN", "program": "dft", "energy_above_hull_meV_per_atom": 0, "magnetic_order": "none"}, "notes_on_the_results": {"notes": ["Two bands meet at the conduction bottom."]}, "run_times": {"this_property": ["r²SCAN single point with band energies, 6 runs (24 atoms, 24 k-points): from 11 s (bands at 40 k-points) to 69 s (bands at 236 k-points) on 16 vCPUs, summing to 3.6 min.", "r²SCAN single point with band energies (24 atoms, 24 k-points, bands at 1 k-point): 13 s on 4 vCPUs (AMD EPYC).", "BoltzTraP2, band interpolation and Boltzmann transport (24 atoms, 8 bands, 664 irreducible k-points): 38 s on 4 vCPUs (AMD EPYC).", "Together these used 61 vCPU-minutes."]}}